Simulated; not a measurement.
{"formula": "Mg5Ru", "space_group": "C2/m", "property": "orbital make-up of the electronic states", "method": {"name": "r²SCAN, with Löwdin's projections of the states", "program": "our DFT code", "known_error": "In our tests on 61 crystals, our DFT code and VASP agreed within 0.05 eV on a centre and 1 point on a share nine times in ten, but another choice of orbitals often changes a share by 10 to 60% of itself, and typically moves a centre by 0.1 eV, or by 0.3 for an early metal's d and 0.7 for a metal's p."}, "notes": ["Our DFT code projects the states on free atoms' orbitals, made orthogonal by Löwdin's method, and our own script averages over energy, so counts and shares are approximate.", "A shell's centre is the mean energy of the middle 80% of its filled states, over all its element's atoms, and its marks are the means around their 10% and 90% points. Its count includes its share of the bonds, so a formally empty shell has one too.", "Energies are from the Fermi level, and states are counted down to −12 eV. A shell may have gaps between its marks, so its centre is a mean and needn't be a level. Weight in a distant band can pull a mark far out, and the centre too.", "Densities of states are of both spins, and are converged to about 5%, except beside narrow peaks and in dips. Those at the Fermi level are averaged over about 0.1 eV, so beside a steep edge they take in its tail."], "caution": "Some of these results are doubtful; see the notes after them.", "values": {"filled_shells": {"Ru 4d": {"electrons_per_atom": 8.2, "centre_eV": -1.43, "lower_mark_eV": -2.8, "upper_mark_eV": -0.5}}, "states_at_the_fermi_level_per_eV_per_atom": 0.41, "mean_states_per_eV_per_atom_in_ranges_from_the_fermi_level": {"−1.5 to 0 eV": 0.82, "−0.3 to 0 eV": 0.47, "0 to 0.3 eV": 0.37, "0 to 1.5 eV": 0.34}, "shares_at_the_fermi_level_percent": {"Ru 4d": 32, "the rest": 68}, "states_at_the_fermi_level_per_eV_per_atom_of_its_element": {"Ru 4d": 0.79}}, "structure": {"cell": {"a": 10.691, "b": 3.369, "c": 6.786, "beta": 108.83}, "sites": [["Mg", "2a", 0, 0, 0], ["Mg", "4i", 0.3425, 0, 0.2043], ["Mg", "4i", 0.3525, 0, 0.6428], ["Ru", "2c", 0, 0, 0.5]], "relaxed_in": "r²SCAN", "starting_structure": "a calculated one from the Alexandria database"}, "ground_state": {"method": "r²SCAN", "program": "our DFT code", "energy_above_hull_meV_per_atom": 54, "magnetic_order": "none"}, "notes_on_the_results": {"notes": ["Within 1.5 eV of the Fermi level the density of states, per eV and atom and averaged over about 0.1 eV, is highest (1.26) at −1.40 eV. It stays above half of that from −2.12 to −0.38 eV, which reaches beyond those 1.5 eV. Within 1.5 eV of the Fermi level it is lowest (0.29) at +0.35 eV.", "The rest of the states lies in shells that aren't named, such as most elements' outer s, or in no orbital, as between the atoms. At the Fermi level it is so large that the named shells are a poor description. Most metals' empty p shells aren't projected on, so their neighbours' counts and shares take in part of that weight."]}, "run_times": {"this_property": ["Our DFT code, r²SCAN single point with density of states (6 atoms, 726 k-points, 4,410-point k-mesh for the density of states): 24 s on 16 vCPUs (AMD EPYC)."]}}